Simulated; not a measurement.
{"material": "amorphous SiO₂/largely crystalline HfO₂ with an oxide layer of Sn, at 3.6×10¹⁴ cations/cm²", "family": "thinner and thicker dipole layers between amorphous silica and largely crystalline hafnia", "design": {"dopant": "Sn", "codopant": null, "share": 50, "cations": 4}, "added_cations_1e14_per_cm2": {"Sn": 3.63}, "method": "Learned potentials made this structure. NEP89 quenched the two films, and PET-MAD relaxed them, and then, with every mass set to 25 u, melted the middle of the stack at 5000 K, held it at 3200 K for 4.5 ps, cooled it to 1400 K in 9 ps and then to 100 K, and relaxed it. r²SCAN at 500 eV (PAW, Γ point, dipole correction) then relaxed it for up to 12 steps, towards 0.12 eV/Å. Atoms tagged 0 stayed where the potentials put them, and those tagged 2 moved as one body. The undoped stacks' and crystalline oxides' values were calculated beforehand in the DFT code, with the same PAW files. A threshold shift is the vacuum step of a blank, which is the same stack with a layer of HfO₂, less this stack's. The blank's layer has as many cations as this one. What HSE06 adds to the blank is taken from a blank with eight. No cell was tested for whether bonds still join the silica to the hafnia.", "check_against_measurements": "At this dose the method failed its check. With La, Al and Y, mean shifts from the blank were 0.165 V off, where predicting no shift gives 0.166, though the three came out in the measured order. From the stack with no layer, which wasn't the check's zero, they were 0.05 V off. The measured values were interpolated or scaled from other doses, and the other elements and quantities are unchecked at this one. No measured shift was compared for Sn.", "limits": "There is no silicon channel, gate metal or fixed charge, and the layer was put at the interface by hand. The potentials have no explicit long-range electrostatics. PET-MAD's energies favour large dipoles more than r²SCAN's do, so it probably exaggerates differences between layers. The slab's free faces can set its gap. The melt's height is fixed by an assumed volume for each oxide, which the added thickness mostly repeats.", "note": "This is one small glass. Its step scatters from glass to glass by 0.6 to 1.2 V, depending on the layer, so only the mean of many is a prediction. A state's shares are as the DFT code divides it among the atoms, and another division would give other shares.", "zero_of_the_shifts": "The blank only adds HfO₂ to HfO₂, which should shift nothing, yet its vacuum step lies 0.21 ± 0.05 V from that of the stack with no layer, for an unknown cause. So the zero of these shifts is unsure by about that much, and those from the blank were mostly more negative than the measured ones. This layer's mean shift is negative from the blank and positive from the stack with no layer, so the calculation doesn't show which way it moves a threshold.", "threshold_shift_of_all_cells_V": {"mean": -0.082, "standard_error": 0.066, "cells": 118, "mean_from_the_stack_with_no_layer": 0.111}, "left_out_of_the_mean_because": "the gap was under 0.2 eV", "r2SCAN": {"vacuum_step_hafnia_less_silica_eV": -0.25, "slab_gap_eV": 0.09, "highest_filled_state_shares": {"Si": 0.0, "O": 0.92, "Hf": 0.04, "Sn": 0.04}, "lowest_empty_state_shares": {"Si": 0.01, "O": 0.57, "Hf": 0.01, "Sn": 0.41}, "threshold_shift_V": -0.982, "largest_force_left_eV_per_angstrom": 1.315, "dopants": {"Sn": {"effective_coordination_number": 4.49, "oxygen_bond_angstrom": 2.001, "share_of_its_oxygens_on_Si": 0.4, "share_of_its_oxygens_on_Hf": 0.53}}, "Si_O_Si_bridges": 44, "oxygens_on_one_Si": 8, "O_O_bonds": 0}, "structure_from_the_learned_potentials": {"cell_angstrom": [10.5, 10.5, 28.0], "elements": "Si Si O O Si O Si O Si Si O O O O O O Si O O Si O O Si O O O O O Si O O O O Si O O Si Si O O Si O Si Si O O Si Si O O O O O O Si O O O O O O O Si O O Si O Si Si O O Si O O O Hf Hf O Hf Hf O Hf Hf O O O O O O Hf O O O O O O O O O Hf Hf O O O Hf Hf O O O Hf O O O O Hf O Hf O O Hf Hf O Hf Hf Hf Hf O O O O O Hf O Hf O O O O O Hf O O O Hf O O O Sn O Sn Sn O O O O Sn", "tags": "101011110001111000100001101100000001100111100011101010011100011000010001112212221112122122111221222121121112122221211122121121211122221121211122111111111111", "positions_angstrom": [[1.13, 3.627, 11.814], [3.743, 7.962, 6.203], [9.536, 7.24, 12.818], [6.683, 7.696, 8.098], [9.527, 5.904, 11.879], [1.221, 7.849, 9.511], [5.662, 0.064, 15.346], [2.711, 5.614, 9.277], [7.82, 4.75, 7.256], [2.595, 2.684, 7.533], [5.491, 1.182, 6.37], [4.542, 0.216, 14.18], [5.857, 5.578, 19.199], [6.71, 1.248, 14.993], [6.027, 9.838, 10.232], [7.615, 5.301, 8.775], [2.109, 6.927, 8.513], [10.08, 1.79, 8.369], [5.945, 7.044, 10.406], [6.416, 6.373, 8.983], [4.412, 10.348, 8.332], [3.906, 3.559, 7.852], [4.159, 0.345, 6.795], [0.754, 3.889, 17.192], [3.257, 8.463, 14.151], [9.396, 4.462, 7.093], [4.492, 1.564, 10.708], [2.752, 0.098, 12.351], [6.806, 7.455, 6.487], [1.114, 6.364, 7.381], [6.284, 1.548, 8.866], [2.072, 2.208, 8.969], [2.573, 7.153, 5.351], [4.028, 4.717, 8.973], [5.128, 5.672, 8.32], [0.309, 3.3, 10.432], [10.079, 7.925, 9.69], [6.64, 1.864, 7.301], [7.368, 5.939, 6.231], [2.768, 3.603, 11.623], [1.254, 0.76, 12.331], [0.997, 2.335, 12.79], [8.857, 8.667, 12.379], [9.496, 8.738, 6.559], [3.752, 9.564, 5.903], [1.523, 3.654, 6.859], [3.771, 9.643, 13.199], [0.618, 1.936, 9.621], [4.791, 4.14, 10.245], [0.493, 5.216, 5.164], [9.648, 6.462, 10.318], [6.892, 3.44, 7.024], [0.456, 0.677, 17.141], [9.544, 8.254, 8.12], [1.056, 6.641, 5.789], [0.355, 4.985, 12.275], [9.581, 8.972, 10.863], [0.77, 0.761, 10.73], [3.296, 7.754, 7.768], [2.926, 1.389, 6.642], [8.011, 1.134, 6.903], [0.459, 10.427, 13.387], [4.309, 3.084, 11.366], [10.473, 7.84, 5.606], [5.292, 7.533, 5.871], [9.605, 1.288, 6.875], [10.063, 10.273, 6.494], [5.223, 0.575, 9.593], [0.107, 3.94, 6.155], [7.954, 8.522, 6.016], [10.096, 2.412, 5.767], [5.968, 8.514, 11.178], [3.256, 2.112, 19.169], [8.533, 9.142, 18.932], [1.928, 3.907, 21.02], [8.648, 0.406, 22.401], [7.72, 2.606, 16.394], [4.646, 7.412, 20.826], [3.401, 0.408, 22.411], [6.062, 2.158, 21.301], [3.279, 9.204, 19.119], [1.763, 9.235, 17.322], [1.896, 2.173, 17.694], [9.899, 3.91, 20.815], [0.493, 2.194, 19.22], [9.898, 0.409, 20.819], [4.697, 2.161, 22.778], [0.945, 7.21, 17.442], [4.647, 0.412, 20.823], [0.815, 5.658, 21.301], [8.65, 4.35, 16.89], [8.119, 5.103, 12.091], [8.588, 2.173, 18.234], [9.896, 7.409, 20.816], [1.927, 7.41, 21.021], [5.864, 9.111, 19.058], [9.945, 2.161, 22.775], [7.505, 9.159, 22.825], [7.505, 5.654, 22.83], [7.126, 8.961, 17.382], [6.062, 9.158, 21.303], [3.262, 3.624, 17.179], [7.467, 3.634, 14.51], [2.254, 2.158, 22.837], [9.819, 7.368, 18.671], [9.579, 0.39, 18.592], [9.235, 1.816, 15.034], [2.256, 9.159, 22.836], [0.54, 9.231, 19.051], [3.4, 7.408, 22.413], [7.177, 0.408, 21.01], [4.647, 3.916, 20.826], [1.927, 0.408, 21.023], [8.462, 10.373, 16.733], [0.814, 2.158, 21.305], [5.745, 2.095, 19.206], [7.182, 5.625, 17.613], [6.145, 3.843, 17.17], [9.946, 9.154, 22.776], [8.651, 7.404, 22.402], [9.798, 3.978, 18.631], [7.504, 2.156, 22.824], [4.395, 0.415, 18.7], [4.382, 7.534, 18.697], [0.813, 9.157, 21.304], [2.09, 5.494, 17.17], [7.177, 3.908, 21.011], [5.803, 6.391, 14.122], [8.563, 5.654, 19.07], [2.955, 0.484, 17.196], [7.174, 7.406, 21.017], [3.4, 3.908, 22.412], [9.946, 5.655, 22.772], [8.65, 3.905, 22.4], [0.551, 5.576, 19.223], [3.383, 5.756, 18.665], [4.697, 5.659, 22.787], [5.6, 0.279, 16.993], [2.254, 5.659, 22.832], [4.65, 3.765, 18.654], [3.489, 8.163, 16.921], [8.349, 7.334, 17.155], [4.699, 9.161, 22.782], [6.06, 5.656, 21.309], [4.704, 8.832, 12.115], [3.156, 5.884, 15.602], [5.774, 7.133, 17.122], [7.959, 1.83, 13.336], [5.316, 3.378, 12.601], [9.901, 10.41, 15.116], [6.54, 4.833, 13.294], [6.085, 8.981, 15.382], [7.314, 8.391, 12.001], [8.644, 9.694, 13.617], [0.589, 9.032, 15.759], [4.473, 7.356, 15.299]]}, "structure_after_r2SCAN": {"cell_angstrom": [10.5, 10.5, 28.0], "elements": "Si Si O O Si O Si O Si Si O O O O O O Si O O Si O O Si O O O O O Si O O O O Si O O Si Si O O Si O Si Si O O Si Si O O O O O O Si O O O O O O O Si O O Si O Si Si O O Si O O O Hf Hf O Hf Hf O Hf Hf O O O O O O Hf O O O O O O O O O Hf Hf O O O Hf Hf O O O Hf O O O O Hf O Hf O O Hf Hf O Hf Hf Hf Hf O O O O O Hf O Hf O O O O O Hf O O O Hf O O O Sn O Sn Sn O O O O Sn", "tags": "101011110001111000100001101100000001100111100011101010011100011000010001112212221112122122111221222121121112122221211122121121211122221121211122111111111111", "positions_angstrom": [[1.095, 3.469, 11.856], [3.743, 7.962, 6.203], [9.391, 7.108, 12.66], [6.683, 7.696, 8.098], [9.589, 5.765, 11.712], [1.252, 7.904, 9.486], [5.756, -0.494, 15.096], [2.71, 5.615, 9.28], [7.82, 4.75, 7.256], [2.595, 2.684, 7.533], [5.491, 1.182, 6.37], [4.602, -0.254, 13.979], [6.131, 4.647, 18.822], [6.84, 0.651, 14.726], [6.008, 9.807, 10.26], [7.615, 5.301, 8.775], [2.109, 6.927, 8.513], [10.08, 1.79, 8.369], [6.072, 6.964, 10.436], [6.416, 6.373, 8.983], [4.412, 10.348, 8.332], [3.906, 3.559, 7.852], [4.159, 0.345, 6.795], [0.961, 2.938, 16.793], [3.263, 8.006, 14.032], [9.396, 4.462, 7.093], [4.374, 1.47, 10.597], [2.786, -0.16, 12.228], [6.806, 7.455, 6.487], [1.114, 6.364, 7.381], [6.284, 1.548, 8.866], [2.072, 2.208, 8.969], [2.573, 7.153, 5.351], [4.028, 4.717, 8.973], [5.128, 5.672, 8.32], [0.26, 3.155, 10.488], [10.119, 7.863, 9.603], [6.64, 1.864, 7.301], [7.368, 5.939, 6.231], [2.715, 3.421, 11.659], [1.316, 0.558, 12.313], [0.931, 2.126, 12.796], [8.762, 8.533, 12.182], [9.496, 8.738, 6.559], [3.752, 9.564, 5.903], [1.523, 3.654, 6.859], [3.692, 9.246, 13.06], [0.633, 1.847, 9.616], [4.712, 4.107, 10.28], [0.493, 5.216, 5.164], [9.828, 6.361, 10.196], [6.892, 3.44, 7.024], [0.604, -0.218, 16.78], [9.544, 8.254, 8.12], [1.056, 6.641, 5.789], [0.37, 4.87, 12.285], [9.443, 8.861, 10.725], [0.785, 0.631, 10.718], [3.296, 7.754, 7.768], [2.926, 1.389, 6.642], [8.011, 1.134, 6.903], [0.76, 10.21, 13.543], [4.237, 2.943, 11.299], [10.473, 7.84, 5.606], [5.292, 7.533, 5.871], [9.605, 1.288, 6.875], [10.063, 10.273, 6.494], [5.229, 0.536, 9.564], [0.107, 3.94, 6.155], [7.954, 8.522, 6.016], [10.096, 2.412, 5.767], [5.919, 8.434, 11.126], [3.53, 1.172, 18.745], [8.825, 8.067, 18.498], [2.24, 2.931, 20.646], [8.96, -0.57, 22.028], [7.585, 1.327, 16.712], [4.959, 6.436, 20.452], [3.713, -0.568, 22.037], [6.374, 1.181, 20.927], [3.547, 8.226, 18.717], [1.97, 8.244, 16.959], [2.141, 1.234, 17.276], [10.211, 2.934, 20.442], [0.82, 1.225, 18.832], [10.21, -0.567, 20.446], [5.009, 1.185, 22.404], [1.198, 6.183, 17.035], [4.959, -0.564, 20.45], [1.127, 4.682, 20.928], [8.69, 3.102, 16.781], [8.206, 4.909, 11.688], [8.794, 1.076, 18.308], [10.208, 6.433, 20.443], [2.24, 6.434, 20.648], [6.133, 8.211, 18.52], [10.258, 1.184, 22.402], [7.818, 8.183, 22.452], [7.817, 4.678, 22.457], [7.424, 7.854, 16.964], [6.374, 8.182, 20.93], [3.471, 2.684, 16.754], [7.819, 3.179, 13.916], [2.567, 1.182, 22.463], [10.109, 6.325, 18.298], [9.833, -0.657, 18.381], [9.312, 1.167, 15.19], [2.568, 8.183, 22.462], [0.837, 8.265, 18.693], [3.712, 6.432, 22.039], [7.489, -0.568, 20.636], [4.959, 2.939, 20.452], [2.239, -0.568, 20.649], [8.436, 9.625, 16.478], [1.126, 1.182, 20.931], [6.066, 1.18, 18.817], [7.429, 4.619, 17.275], [6.23, 2.938, 16.812], [10.258, 8.178, 22.402], [8.963, 6.428, 22.029], [10.072, 2.976, 18.311], [7.816, 1.18, 22.451], [4.613, -0.511, 18.368], [4.664, 6.556, 18.321], [1.126, 8.181, 20.931], [2.358, 4.511, 16.71], [7.49, 2.932, 20.637], [5.891, 5.957, 13.636], [8.855, 4.698, 18.696], [3.139, -0.52, 16.832], [7.486, 6.43, 20.644], [3.712, 2.932, 22.038], [10.258, 4.679, 22.399], [8.962, 2.929, 22.027], [0.85, 4.589, 18.833], [3.677, 4.781, 18.2], [5.009, 4.683, 22.414], [5.682, 0.046, 16.625], [2.566, 4.683, 22.458], [4.83, 2.849, 18.298], [3.65, 7.131, 16.588], [8.638, 6.266, 16.706], [5.011, 8.184, 22.408], [6.372, 4.68, 20.935], [4.526, 8.473, 11.894], [3.306, 5.023, 15.056], [6.035, 6.178, 16.687], [8.262, 1.258, 13.536], [5.321, 3.049, 12.494], [10.12, 9.798, 15.103], [6.73, 4.428, 12.866], [6.127, 8.423, 15.283], [7.166, 8.464, 12.123], [8.865, 9.734, 13.302], [0.451, 8.081, 15.597], [4.497, 6.621, 14.884]]}, "run_times": ["melt and quench of 2 cells with the learned potential PET-MAD, 64 runs (156 atoms): 2,024 to 5,084 s each on 4 vCPUs (AMD EPYC, Intel Xeon).", "r²SCAN relaxation, 128 runs (156 atoms): 91 to 918 s each on 16 vCPUs (AMD EPYC, Intel Xeon).", "HSE06 single point, 4 runs (156 atoms): 401 to 711 s each on 16 vCPUs (AMD EPYC, Intel Xeon)."]}